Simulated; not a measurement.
{"material": "YInO₃/PbZrO₃ on BiScO₃(001)", "family": "junctions of perovskite oxides", "design": {"substrate": "BiScO3", "face": "001", "first": "YInO3", "second": "PbZrO3"}, "junction": "YInO₃/PbZrO₃ on BiScO₃(001)", "structure": "perovskite", "substrate": "BiScO₃", "face": "(001)", "method": {"program": "dft", "version": "0.2.0 for most permittivities and relaxations of superlattices", "settings": "PAW at 520 eV. Each layer is relaxed in r²SCAN as a strained bulk crystal. Its band edges are those of a dielectric-dependent hybrid, which is PBE0 with its share of exact exchange set once to the inverse of the layer's electronic permittivity in r²SCAN. r²SCAN adds the shifts from a finer k-mesh and from spin–orbit coupling. The potentials at the atoms of an r²SCAN superlattice line up the two layers, whose middles are held while the interfaces relax, and the barriers are the mean of its two interfaces'."}, "check_against_measurements": {"summary": "The barrier for holes was compared with five measured junctions (Schafranek et al., 2011; Treske et al., 2015; Baniecki et al., 2017; Kim et al., 2019; Hoffmann et al., 2026), which are too few for a verdict. Two of the five are photoemission values that their authors think 0.3 and 0.4 eV too small, and two more junctions were left out since laboratories disagree. Its mean error was 0.58 eV in a value, more than the measured values' mean size of 0.34 eV, and 0.43 eV in a change between two junctions, which beats predicting no change (0.73 eV) only through one of the five. Two barriers calculated as 1.1 eV were measured as 0.16 and 0.30 eV, and one calculated as −0.54 eV as 0.15 eV. HSE06, which hadn't been chosen beforehand, did better on the same five, with 0.37 eV in a value and 0.16 eV in a change. The barrier for electrons did worse than predicting no change, with a mean error of 1.2 eV on six junctions, whose values were derived from valence offsets and gaps, or from tunnelling fits that their authors call underestimates (Kim et al., 2017 and 2019; Cho et al., 2021). Alloys and the gaps are unchecked.", "properties": {"barrier for holes": {"bar": "missed, with too few cases, an error in a change of 0.43 eV, against a bar of 0.35 and 0.73 for predicting no change, and an error in a value of 0.58 eV, against a bar of 0.17", "least_change_taken_as_resolved": "0.75 eV"}}, "failed": {"barrier for electrons": "an error in a change of 0.83 eV, against a bar of 0.13 and 0.27 for predicting no change"}}, "warnings": "An alloy is one small ordered cell, the interfaces are undoped, and the atoms don't vibrate. Whether a layer could be grown, or would relax its strain, separate or take another structure, is untested. Each bulk layer keeps a centre of inversion, so a ferroelectric is calculated unpolarised. The superlattice's free planes can polarise. In five junctions with a titanate, barring their moves in the plane changed the r²SCAN line-up by up to 0.05 eV. Relaxed in the DFT code's r²SCAN, eleven alloys' lattice constants lay from 0.1% below to 0.8% above the interpolated ones, so an alloy's strains can be out by that much. Two B cations in equal amounts are in rock-salt order, whose gap may be far from a random alloy's. The layers share an AO plane at one interface and a BO₂ plane at the other, and the barriers are the mean of the two. Those planes leave no charge even where the cations' valences differ, so any electron gas is left out.", "definitions": "The barrier for electrons is the second layer's conduction edge less the first's, and that for holes is the first's valence edge less the second's. Of the four methods, the last is the result, and the only one that the check against measurements speaks of. The substrate only sets the lattice in the plane. Strain is positive under tension, against a lattice that in an alloy is interpolated linearly between calculated ones.", "barriers_from_the_first_layer_into_the_second_eV": {"r²SCAN": {"electrons": -0.178, "holes": -0.155}, "HSE06": {"electrons": -0.22, "holes": -0.398}, "dielectric-dependent hybrid": {"electrons": -0.385, "holes": -0.7}, "that hybrid with spin–orbit coupling": {"electrons": -0.743, "holes": -0.693}}, "calculated_alignment": "straddling (type I)", "layers": [{"material": "YInO₃", "is_an_ordered_model_of_an_alloy": false, "strains_along_the_cell_vectors_in_the_plane_percent": [0.37, 0.37], "principal_strains_in_the_plane_percent": [0.37, 0.37], "strain_along_the_growth_percent": 0.13, "mean_bonds_A": {"In–O": 2.169}, "mean_B_O_B_angles_degrees": {"in the plane": 138.7, "across the plane": 131.8}, "electronic_permittivity_r2scan": 4.24, "share_of_exact_exchange": 0.236, "orbitals_of_the_edges_r2scan": {"valence": {"O 2p": 0.945, "In 4d": 0.052}, "conduction": {"O 2s": 0.266, "O 2p": 0.136, "In 5s": 0.339, "Y 4s": 0.01, "Y 5s": 0.247}}, "gap_eV": {"r²SCAN": 3.343, "HSE06": 4.185, "dielectric-dependent hybrid": 4.779, "that hybrid with spin–orbit coupling": 4.778}, "structure_before_relaxing_A": {"symbols": ["O", "O", "O", "O", "O", "O", "O", "O", "O", "O", "O", "O", "In", "In", "In", "In", "Y", "Y", "Y", "Y"], "cell": [[5.697, 0.0, 0.0], [0.0, 5.697, 0.0], [0.0, 0.0, 8.009234]], "positions": [[1.281825, 1.566675, -0.200233], [4.130325, 1.281825, 0.200233], [1.566675, 4.415175, -0.200233], [4.415175, 4.130325, 0.200233], [0.284847, 0.0, 2.002308], [2.563653, 2.8485, 2.002308], [1.281825, 1.566675, 4.20485], [4.130325, 1.281825, 3.804384], [1.566675, 4.415175, 4.20485], [4.415175, 4.130325, 3.804384], [-0.284847, 0.0, 6.006925], [3.133347, 2.8485, 6.006925], [0.0, 0.0, 0.0], [2.8485, 2.8485, 0.0], [0.0, 0.0, 4.004617], [2.8485, 2.8485, 4.004617], [2.8485, 0.0, 2.002308], [0.0, 2.8485, 2.002308], [2.8485, 0.0, 6.006925], [0.0, 2.8485, 6.006925]]}, "structure_after_relaxing_A": {"symbols": ["O", "O", "O", "O", "O", "O", "O", "O", "O", "O", "O", "O", "In", "In", "In", "In", "Y", "Y", "Y", "Y"], "cell": [[5.697, 0.0, 0.0], [0.0, 5.697, 0.0], [0.0, 0.0, 8.037461]], "positions": [[1.077722, 1.76967, 7.45737], [3.926222, 1.07883, 0.580091], [1.770778, 4.61817, 7.45737], [4.619278, 3.92733, 0.580091], [0.807461, 0.396137, 2.009365], [2.041039, 3.244637, 2.009365], [1.077722, 1.76967, 4.598821], [3.926222, 1.07883, 3.43864], [1.770778, 4.61817, 4.598821], [4.619278, 3.92733, 3.43864], [4.889539, -0.396137, 6.028096], [3.655961, 2.452363, 6.028096], [-0.0, 0.0, -0.0], [2.8485, 2.8485, -0.0], [0.0, 0.0, 4.01873], [2.8485, 2.8485, 4.01873], [2.942005, -0.329056, 2.009365], [-0.093505, 2.519444, 2.009365], [2.754995, 0.329056, 6.028096], [0.093505, 3.177556, 6.028096]]}}, {"material": "PbZrO₃", "is_an_ordered_model_of_an_alloy": false, "strains_along_the_cell_vectors_in_the_plane_percent": [-2.55, -2.55], "principal_strains_in_the_plane_percent": [-2.55, -2.55], "strain_along_the_growth_percent": 2.45, "mean_bonds_A": {"Zr–O": 2.094}, "mean_B_O_B_angles_degrees": {"in the plane": 153.5, "across the plane": 162.1}, "electronic_permittivity_r2scan": 5.96, "share_of_exact_exchange": 0.168, "orbitals_of_the_edges_r2scan": {"valence": {"O 2p": 0.753, "Pb 6s": 0.238}, "conduction": {"O 2s": 0.146, "O 2p": 0.085, "Zr 4s": 0.011, "Zr 5s": 0.01, "Zr 4d": 0.055, "Pb 6p": 0.69}}, "gap_eV": {"r²SCAN": 3.01, "HSE06": 3.567, "dielectric-dependent hybrid": 3.694, "that hybrid with spin–orbit coupling": 3.343}, "structure_before_relaxing_A": {"symbols": ["O", "O", "O", "O", "O", "O", "O", "O", "O", "O", "O", "O", "Zr", "Zr", "Zr", "Zr", "Pb", "Pb", "Pb", "Pb"], "cell": [[5.697, 0.0, 0.0], [0.0, 5.697, 0.0], [0.0, 0.0, 8.396059]], "positions": [[1.281825, 1.566675, -0.209914], [4.130325, 1.281825, 0.209914], [1.566675, 4.415175, -0.209914], [4.415175, 4.130325, 0.209914], [0.284833, 0.0, 2.099015], [2.563667, 2.8485, 2.099015], [1.281825, 1.566675, 4.407944], [4.130325, 1.281825, 3.988116], [1.566675, 4.415175, 4.407944], [4.415175, 4.130325, 3.988116], [-0.284833, 0.0, 6.297044], [3.133333, 2.8485, 6.297044], [0.0, 0.0, 0.0], [2.8485, 2.8485, 0.0], [0.0, 0.0, 4.19803], [2.8485, 2.8485, 4.19803], [2.8485, 0.0, 2.099015], [0.0, 2.8485, 2.099015], [2.8485, 0.0, 6.297044], [0.0, 2.8485, 6.297044]]}, "structure_after_relaxing_A": {"symbols": ["O", "O", "O", "O", "O", "O", "O", "O", "O", "O", "O", "O", "Zr", "Zr", "Zr", "Zr", "Pb", "Pb", "Pb", "Pb"], "cell": [[5.697, 0.0, 0.0], [0.0, 5.697, 0.0], [0.0, 0.0, 8.469642]], "positions": [[1.128592, 1.71828, 8.242898], [3.977092, 1.13022, 0.226745], [1.719908, 4.56678, 8.242898], [4.568408, 3.97872, 0.226745], [0.330585, 0.048194, 2.117411], [2.517915, 2.896694, 2.117411], [1.128592, 1.71828, 4.461566], [3.977092, 1.13022, 4.008076], [1.719908, 4.56678, 4.461566], [4.568408, 3.97872, 4.008076], [5.366415, -0.048194, 6.352232], [3.179085, 2.800306, 6.352232], [0.0, 0.0, 0.0], [2.8485, 2.8485, 0.0], [0.0, 0.0, 4.234821], [2.8485, 2.8485, 4.234821], [2.827585, -0.102271, 2.117411], [0.020915, 2.746229, 2.117411], [2.869415, 0.102271, 6.352232], [-0.020915, 2.950771, 6.352232]]}}], "superlattice": {"thicknesses_A": {"PbZrO₃": 23.3, "YInO₃": 26.1}, "atoms_held": [1, 3, 6, 8, 11, 14, 17, 20, 23, 26, 29, 31, 34, 36, 39, 42, 45, 48, 51, 53, 56, 59, 63, 66, 70, 73, 76, 79, 82, 85, 89, 92, 95, 98, 102, 105, 108, 111, 115, 118], "structure_before_relaxing_A": {"symbols": ["O", "O", "O", "O", "O", "O", "O", "O", "O", "O", "O", "O", "O", "O", "O", "O", "O", "O", "O", "O", "O", "O", "O", "O", "O", "O", "O", "O", "O", "O", "O", "O", "O", "Zr", "Zr", "Zr", "Zr", "Zr", "Zr", "Zr", "Zr", "Zr", "Zr", "Zr", "Pb", "Pb", "Pb", "Pb", "Pb", "Pb", "Pb", "Pb", "Pb", "Pb", "Pb", "O", "O", "O", "O", "O", "O", "O", "O", "O", "O", "O", "O", "O", "O", "O", "O", "O", "O", "O", "O", "O", "O", "O", "O", "O", "O", "O", "O", "O", "O", "O", "O", "O", "O", "O", "O", "O", "O", "O", "In", "In", "In", "In", "In", "In", "In", "In", "In", "In", "In", "In", "In", "Y", "Y", "Y", "Y", "Y", "Y", "Y", "Y", "Y", "Y", "Y", "Y", "Y"], "cell": [[5.697, 0.0, 0.0], [0.0, 5.697, 0.0], [0.0, 0.0, 49.413264]], "positions": [[1.128592, 1.71828, 49.186519], [1.128592, 1.71828, 8.242898], [1.128592, 1.71828, 16.71254], [3.977092, 1.13022, 8.696387], [3.977092, 1.13022, 17.166029], [1.719908, 4.56678, 49.186519], [1.719908, 4.56678, 8.242898], [1.719908, 4.56678, 16.71254], [4.568408, 3.97872, 8.696387], [4.568408, 3.97872, 17.166029], [0.330585, 0.048194, 2.117411], [0.330585, 0.048194, 10.587053], [0.330585, 0.048194, 19.056695], [2.517915, 2.896694, 2.117411], [2.517915, 2.896694, 10.587053], [2.517915, 2.896694, 19.056695], [1.128592, 1.71828, 4.461566], [1.128592, 1.71828, 12.931208], [1.128592, 1.71828, 21.40085], [3.977092, 1.13022, 4.008076], [3.977092, 1.13022, 12.477718], [3.977092, 1.13022, 20.94736], [1.719908, 4.56678, 4.461566], [1.719908, 4.56678, 12.931208], [1.719908, 4.56678, 21.40085], [4.568408, 3.97872, 4.008076], [4.568408, 3.97872, 12.477718], [4.568408, 3.97872, 20.94736], [5.366415, 5.648806, 6.352232], [5.366415, 5.648806, 14.821874], [3.179085, 2.800306, 6.352232], [3.179085, 2.800306, 14.821874], [3.179085, 2.800306, 23.291516], [0.0, 0.0, -0.0], [0.0, 0.0, 8.469642], [0.0, 0.0, 16.939284], [2.8485, 2.8485, 8.469642], [2.8485, 2.8485, 16.939284], [0.0, 0.0, 4.234821], [0.0, 0.0, 12.704463], [0.0, 0.0, 21.174105], [2.8485, 2.8485, 4.234821], [2.8485, 2.8485, 12.704463], [2.8485, 2.8485, 21.174105], [2.827585, 5.594729, 2.117411], [2.827585, 5.594729, 10.587053], [2.827585, 5.594729, 19.056695], [0.020915, 2.746229, 2.117411], [0.020915, 2.746229, 10.587053], [0.020915, 2.746229, 19.056695], [2.869415, 0.102271, 6.352232], [2.869415, 0.102271, 14.821874], [5.676085, 2.950771, 6.352232], [5.676085, 2.950771, 14.821874], [5.676085, 2.950771, 23.291516], [1.077722, 1.76967, 24.72079], [1.077722, 1.76967, 32.758251], [1.077722, 1.76967, 40.795712], [3.926222, 1.07883, 25.880972], [3.926222, 1.07883, 33.918433], [3.926222, 1.07883, 41.955894], [3.926222, 1.07883, 0.580091], [1.770778, 4.61817, 24.72079], [1.770778, 4.61817, 32.758251], [1.770778, 4.61817, 40.795712], [4.619278, 3.92733, 25.880972], [4.619278, 3.92733, 33.918433], [4.619278, 3.92733, 41.955894], [4.619278, 3.92733, 0.580091], [0.807461, 0.396137, 27.310246], [0.807461, 0.396137, 35.347707], [0.807461, 0.396137, 43.385168], [2.041039, 3.244637, 27.310246], [2.041039, 3.244637, 35.347707], [2.041039, 3.244637, 43.385168], [1.077722, 1.76967, 29.899702], [1.077722, 1.76967, 37.937163], [1.077722, 1.76967, 45.974624], [3.926222, 1.07883, 28.739521], [3.926222, 1.07883, 36.776982], [3.926222, 1.07883, 44.814443], [1.770778, 4.61817, 29.899702], [1.770778, 4.61817, 37.937163], [1.770778, 4.61817, 45.974624], [4.619278, 3.92733, 28.739521], [4.619278, 3.92733, 36.776982], [4.619278, 3.92733, 44.814443], [4.889539, 5.300863, 23.291516], [4.889539, 5.300863, 31.328977], [4.889539, 5.300863, 39.366438], [4.889539, 5.300863, 47.403899], [3.655961, 2.452363, 31.328977], [3.655961, 2.452363, 39.366438], [3.655961, 2.452363, 47.403899], [0.0, 0.0, 25.300881], [0.0, 0.0, 33.338342], [0.0, 0.0, 41.375803], [2.8485, 2.8485, 25.300881], [2.8485, 2.8485, 33.338342], [2.8485, 2.8485, 41.375803], [2.8485, 2.8485, 0.0], [0.0, 0.0, 29.319611], [0.0, 0.0, 37.357072], [0.0, 0.0, 45.394533], [2.8485, 2.8485, 29.319611], [2.8485, 2.8485, 37.357072], [2.8485, 2.8485, 45.394533], [2.942005, 5.367944, 27.310246], [2.942005, 5.367944, 35.347707], [2.942005, 5.367944, 43.385168], [5.603495, 2.519444, 27.310246], [5.603495, 2.519444, 35.347707], [5.603495, 2.519444, 43.385168], [2.754995, 0.329056, 23.291516], [2.754995, 0.329056, 31.328977], [2.754995, 0.329056, 39.366438], [2.754995, 0.329056, 47.403899], [0.093505, 3.177556, 31.328977], [0.093505, 3.177556, 39.366438], [0.093505, 3.177556, 47.403899]]}, "structure_after_relaxing_A": {"symbols": ["O", "O", "O", "O", "O", "O", "O", "O", "O", "O", "O", "O", "O", "O", "O", "O", "O", "O", "O", "O", "O", "O", "O", "O", "O", "O", "O", "O", "O", "O", "O", "O", "O", "Zr", "Zr", "Zr", "Zr", "Zr", "Zr", "Zr", "Zr", "Zr", "Zr", "Zr", "Pb", "Pb", "Pb", "Pb", "Pb", "Pb", "Pb", "Pb", "Pb", "Pb", "Pb", "O", "O", "O", "O", "O", "O", "O", "O", "O", "O", "O", "O", "O", "O", "O", "O", "O", "O", "O", "O", "O", "O", "O", "O", "O", "O", "O", "O", "O", "O", "O", "O", "O", "O", "O", "O", "O", "O", "O", "In", "In", "In", "In", "In", "In", "In", "In", "In", "In", "In", "In", "In", "Y", "Y", "Y", "Y", "Y", "Y", "Y", "Y", "Y", "Y", "Y", "Y", "Y"], "cell": [[5.697, 0.0, 0.0], [0.0, 5.697, 0.0], [0.0, 0.0, 49.413264]], "positions": [[1.134587, 1.616177, 48.848287], [1.128592, 1.71828, 8.242898], [1.142379, 1.704442, 16.69311], [3.977092, 1.13022, 8.696387], [3.990509, 1.142875, 17.190266], [1.654696, 4.532615, 48.844045], [1.719908, 4.56678, 8.242898], [1.712443, 4.556478, 16.694555], [4.568408, 3.97872, 8.696387], [4.568239, 3.978291, 17.173331], [0.272445, -0.036914, 2.09642], [0.330585, 0.048194, 10.587053], [0.359119, 0.044114, 19.062502], [2.525487, 2.678785, 2.131585], [2.517915, 2.896694, 10.587053], [2.485864, 2.85389, 19.05948], [1.175167, 1.648944, 4.519667], [1.128592, 1.71828, 12.931208], [1.264858, 1.615286, 21.561403], [3.97471, 1.114045, 4.042453], [3.977092, 1.13022, 12.477718], [4.001444, 1.149374, 20.867735], [1.663336, 4.504542, 4.489682], [1.719908, 4.56678, 12.931208], [1.795116, 4.630062, 21.645608], [4.564291, 3.963001, 4.025077], [4.568408, 3.97872, 12.477718], [4.605946, 3.979003, 20.815291], [5.351101, 5.628835, 6.359259], [5.366415, 5.648806, 14.821874], [3.187565, 2.77205, 6.357708], [3.179085, 2.800306, 14.821874], [3.3745, 2.570808, 23.160929], [-0.059655, 0.00852, -0.005479], [0.0, 0.0, 8.469642], [0.012566, -0.002838, 16.953561], [2.8485, 2.8485, 8.469642], [2.837575, 2.860107, 16.941795], [-0.002483, 0.009882, 4.250751], [0.0, 0.0, 12.704463], [-0.028444, 0.004228, 21.215816], [2.838949, 2.869391, 4.234189], [2.8485, 2.8485, 12.704463], [2.884852, 2.921588, 21.172641], [2.82969, 5.831068, 2.156612], [2.827585, 5.594729, 10.587053], [2.854713, 5.69257, 19.051891], [0.004172, 2.882057, 2.151952], [0.020915, 2.746229, 10.587053], [-0.013455, 2.743455, 19.00147], [2.862534, 0.139907, 6.355876], [2.869415, 0.102271, 14.821874], [5.675163, 2.969645, 6.359333], [5.676085, 2.950771, 14.821874], [5.756283, 2.968218, 23.304297], [1.292572, 1.603176, 24.677647], [1.077722, 1.76967, 32.758251], [1.075358, 1.775569, 40.798438], [4.101434, 1.15871, 25.863571], [3.926222, 1.07883, 33.918433], [3.934859, 1.087456, 41.948335], [3.836888, 0.930213, 0.193466], [2.02674, 4.734091, 24.849921], [1.770778, 4.61817, 32.758251], [1.767539, 4.61604, 40.788976], [4.689239, 3.934059, 25.859872], [4.619278, 3.92733, 33.918433], [4.607527, 3.943519, 41.96692], [4.788758, 3.803075, 0.208492], [0.852055, 0.388573, 27.32227], [0.807461, 0.396137, 35.347707], [0.836449, 0.405391, 43.37551], [2.050104, 3.244096, 27.293424], [2.041039, 3.244637, 35.347707], [2.039393, 3.252469, 43.385633], [1.055141, 1.774813, 29.876332], [1.077722, 1.76967, 37.937163], [1.111816, 1.745676, 46.013699], [3.931614, 1.088914, 28.700584], [3.926222, 1.07883, 36.776982], [3.973131, 1.096302, 44.786566], [1.72529, 4.582792, 29.947484], [1.770778, 4.61817, 37.937163], [1.789423, 4.613711, 46.000388], [4.58616, 3.950059, 28.70258], [4.619278, 3.92733, 36.776982], [4.638349, 3.934019, 44.819283], [5.020242, 5.669666, 23.191931], [4.877417, 5.299622, 31.327107], [4.889539, 5.300863, 39.366438], [4.961166, 5.349276, 47.405618], [3.649101, 2.449059, 31.317672], [3.655961, 2.452363, 39.366438], [3.635479, 2.483328, 47.360726], [0.110469, -0.061325, 25.297025], [0.0, 0.0, 33.338342], [0.007387, 0.002255, 41.372863], [2.886645, 2.848831, 25.312478], [2.8485, 2.8485, 33.338342], [2.845848, 2.851818, 41.374387], [2.894745, 2.888243, -0.016481], [-0.00231, -0.011404, 29.310788], [0.0, 0.0, 37.357072], [0.040577, -0.0034, 45.374813], [2.83777, 2.854393, 29.306452], [2.8485, 2.8485, 37.357072], [2.848554, 2.84763, 45.378995], [2.988559, 5.381655, 27.207842], [2.942005, 5.367944, 35.347707], [2.971835, 5.371035, 43.38451], [5.598822, 2.490946, 27.345617], [5.603495, 2.519444, 35.347707], [5.594724, 2.518785, 43.377993], [2.784459, 0.354092, 23.235845], [2.748993, 0.322536, 31.322101], [2.754995, 0.329056, 39.366438], [2.766476, 0.345574, 47.444433], [0.098559, 3.180008, 31.329876], [0.093505, 3.177556, 39.366438], [0.090293, 3.16517, 47.423577]]}}, "run_times": ["r²SCAN relaxation of a strained layer in the DFT code, 4 runs (20 atoms): 23 to 52 s each on 16 vCPUs (AMD EPYC).", "r²SCAN bands and permittivity of a strained layer in the DFT code, 2 runs (20 atoms): 59 to 65 s each on 16 vCPUs (AMD EPYC).", "r²SCAN, HSE06, dielectric-dependent hybrid and spin–orbit levels of a strained layer in the DFT code, 2 runs (20 atoms): 106 to 198 s each on 16 vCPUs (AMD EPYC, Intel Xeon).", "r²SCAN relaxation of the superlattice (120 atoms): 265 s on 16 vCPUs (AMD EPYC)."]}